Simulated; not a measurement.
{"formula": "Fe5O7F3", "space_group": "Pmn2_1", "property": "band gap", "method": {"name": "HSE06, without phonons or spin–orbit coupling", "program": "dft", "known_error": "In our tests on 44 magnetic insulators of 3d metals, HSE06 missed the measured gap, mostly an edge of absorption, by 0.7 eV on average, and was usually too wide."}, "notes": ["HSE06 can hold up moments and open a false gap in a compound that is really a metal, as many with one d electron or a mixed valence are.", "Coordinates of k are in the reciprocal axes of the conventional cell.", "The remaining notes are on the crystal's structure and ground state.", "r²SCAN+U can choose the wrong magnetic order, or give one to a crystal that really has none."], "caution": "The crystal's structure or ground state is in some doubt; see the notes after the results.", "values": {"band_gap_eV": 1.32, "gap_type": "indirect", "valence_top_at": "zone-boundary point k = (0.5, 0.5, 0)", "conduction_bottom_at": "zone-boundary point k = (0.5, 0, 0)", "least_direct_gap_eV": 1.36, "least_direct_gap_at": "Γ", "sizes_of_the_largest_moments_within_atomic_spheres_μB": {"Fe": 3.92, "O": 0.15}}, "structure": {"cell": {"a": 14.863, "b": 4.623, "c": 4.625}, "sites": [["Fe", "2a", 0, 0.2195, 0], ["Fe", "4b", 0.1007, 0.7525, 0.4654], ["Fe", "4b", 0.1933, 0.2119, 0.9978], ["O", "2a", 0, 0.9212, 0.2936], ["O", "4b", 0.0954, 0.0429, 0.7945], ["O", "4b", 0.0977, 0.4225, 0.1805], ["O", "4b", 0.204, 0.9337, 0.3042], ["F", "2a", 0, 0.539, 0.6844], ["F", "4b", 0.2012, 0.5483, 0.6946]], "relaxed_in": "r²SCAN+U (U = 2.5 eV on Fe)", "starting_structure": "a calculated one from the Materials Project"}, "ground_state": {"method": "r²SCAN+U", "program": "dft", "energy_above_hull_meV_per_atom": 101, "band_gap_eV": 0.4, "magnetic_order": "antiferromagnetic"}, "notes_on_the_results": {"notes": ["The remaining notes are on the crystal's structure and ground state.", "In its magnetic order, a distortion strains the crystal by up to 0.6% and shifts atoms by up to 0.05 Å, which is averaged out in the structure that is given."]}, "run_times": {"this_property": ["HSE06 single point with band energies (30 atoms, 30 k-points, bands at 10 k-points, spin-polarised): 2.6 min on 16 vCPUs (AMD EPYC)."]}}